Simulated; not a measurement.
{"formula": "KTbMgBr6", "space_group": "P-31c", "property": "band gap", "method": {"name": "HSE06, without phonons or spin–orbit coupling", "program": "our DFT code"}, "notes": ["Real 4f levels can lie within the gap, and absorb light below it.", "The remaining notes are on the crystal's structure and ground state.", "Tb is calculated as trivalent, with its 4f electrons held in the core, so their moment and levels are left out. Its PAW file is pslibrary's, regenerated with an added f projector that was set by agreement with VASP."], "structure": {"cell": {"a": 7.079, "c": 13.817}, "sites": [["K", "2b", 0, 0, 0], ["Tb", "2c", "1/3", "2/3", 0.25], ["Mg", "2d", "2/3", "1/3", 0.25], ["Br", "12i", 0.0133, 0.3763, 0.6359]], "relaxed_in": "r²SCAN+rVV10", "starting_structure": "a calculated one from the Alexandria database"}, "values": {"band_gap_eV": 5.53, "gap_type": "indirect, but nearly direct", "valence_top_at": "M", "conduction_bottom_at": "Γ", "least_direct_gap_eV": 5.56, "least_direct_gap_at": "Γ"}, "ground_state": {"method": "r²SCAN+rVV10", "program": "our DFT code", "energy_above_hull_meV_per_atom": 28, "band_gap_eV": 4.81, "magnetic_order_without_4f_moments": "none"}, "notes_on_the_results": {"on_the_method": {"known_error": "In our tests on ten ionic halides to which it gave 4 to 6 eV, HSE06 was 1.1 to 2.6 eV narrower than the measured band gap."}}, "run_times": {"this_property": ["Our DFT code, HSE06 single point with band energies (18 atoms, 12 k-points, bands at 4 k-points): 2.6 min on 16 vCPUs (Intel Xeon)."]}}